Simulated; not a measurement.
{"formula": "BaAl4", "space_group": "I4/mmm", "property": "electric field gradients and quadrupole couplings", "method": {"name": "r²SCAN", "program": "dft", "known_error": "In our tests on 74 crystals, 83 quadrupole couplings of various elements lay typically 10% from the measured ones, and within 25% four times in five, though small ones can be far off."}, "notes": ["The gradients are for atoms at rest. Vzz is the tensor's principal value of largest size. A coupling is the size of eQVzz/h, for the isotope's tabulated quadrupole moment Q (Stone, IAEA, INDC(NDS)-0833, 2021). A site's number counts its element's sites in the structure's order."], "caution": "Some of these results are doubtful; see the notes after them.", "values": {"sites": {"Ba": {"Vzz_1e21_V_per_m2": 3.08, "asymmetry": 0.0, "isotope": "137Ba", "quadrupole_coupling_size_MHz": 17.5, "highest_NQR_line_MHz": 8.77}, "Al1": {"Vzz_1e21_V_per_m2": -2.13, "asymmetry": 0.0, "Vzz_axis": "along c", "isotope": "27Al", "quadrupole_coupling_size_MHz": 7.55, "highest_NQR_line_MHz": 2.26}, "Al2": {"Vzz_1e21_V_per_m2": -0.33, "asymmetry": 0.0, "Vzz_axis": "along c (towards a neighbouring Al)", "isotope": "27Al", "quadrupole_coupling_size_MHz": 1.17, "highest_NQR_line_MHz": 0.351}}}, "structure": {"cell": {"a": 4.57, "c": 11.313}, "sites": [["Ba", "2a", 0, 0, 0], ["Al", "4d", 0, 0.5, 0.25], ["Al", "4e", 0, 0, 0.3805]], "relaxed_in": "r²SCAN", "starting_structure": "a calculated one from the Materials Project"}, "ground_state": {"method": "r²SCAN", "program": "dft", "energy_above_hull_meV_per_atom": 0, "magnetic_order": "none"}, "notes_on_the_results": {"notes": ["By Löwdin's projections, Al1's p orbital along the axis of Vzz holds 0.78 electrons, and the two across it 0.64 each on average; Al2's p orbital along the axis of Vzz holds 0.75 electrons, and the two across it 0.74 each on average. These counts move charge from anions to cations, so they compare only between sites with like neighbours, and to about 0.03 electron. So small an imbalance says little about the gradient.", "At Ba, a coarser mesh of k-points may change the gradient by up to a quarter, or by 0.04 × 10²¹ V/m² where it is small."]}, "run_times": {"this_property": ["r²SCAN single point with electric field gradients (5 atoms, 3,888 k-points): 3 s on 16 vCPUs (AMD EPYC).", "r²SCAN single point with electric field gradients (5 atoms, 1,600 k-points): 9 s on 4 vCPUs (Intel Xeon).", "r²SCAN single point (5 atoms, 864 k-points): 4 s on 4 vCPUs (AMD EPYC).", "Together these used 1.7 vCPU-minutes."]}}